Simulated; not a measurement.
{"property": "adsorption energy", "adsorbate": "AlMe2Cl", "adsorbate_name": "chlorodimethylaluminium", "adsorbate_formula": "C2H6AlCl", "surface": "bare bixbyite In₂O₃(111)", "series": ["Adsorption of the methylaluminium chlorides on bare bixbyite In₂O₃(111), changing the number of Cl", "Adsorption of compounds of Al on bare bixbyite In₂O₃(111), changing the ligands", "Adsorption of AlMe2Cl on bare oxides, changing the oxide", "Adsorption of AlMe2Cl on bixbyite In₂O₃(111), changing how the surface is ended"], "definition": "The energy of the slab with one adsorbate, less those of the relaxed clean slab and the free adsorbate, so that a negative one means binding. It has no zero-point, thermal or spin–orbit term.", "method": "Plane-wave PAW DFT, with a dipole correction and Gaussian smearing of 0.01 eV, extrapolated to none. r²SCAN+rVV10 relaxed the slabs at a cutoff of 570 eV with the Γ point. rev-vdW-DF2, RPBE-D3, HSE06-D3 and ωB97M-V are self-consistent single points on those structures, at 510 eV (570 for ωB97M-V). D3 is the dftd3 library's, with zero damping for RPBE and Becke–Johnson damping for HSE06. The free adsorbate is in a box, at Γ, relaxed from a conformer that the learned potential OrbMol chose. The DFT code's cutoffs are the middle of a smooth edge, and its single points have its search for lower electronic states. The slab's runs have no spin, and that with the adsorbate was tested for a magnetic state.", "slab": "The slab was cut from the bulk crystal, with 3 trilayers, of which the lowest is held. Its back is bare and relaxed. Its cell has 72 O and 48 In, and one adsorbate on one side, which is 0.56 per nm².", "search": "The learned potential PET-MAD with D3 and another learned potential proposed poses from 240 starts and 48 further moves. DFT took a few steps in 13 trials, and went on to relax 5. The search was for the whole molecule, and didn't look for its reactions, whose products may lie much lower. Starts were put in contact, so a barrier may lie between the gas and a structure here.", "known_errors": "Against 25 measured energies of small molecules on bare MgO, TiO₂ and ZnO, r²SCAN+rVV10 passed our check. It missed them by 0.12 eV on average (20% of their mean), always binding too strongly, and changes between like cases by 0.08 eV (23%). The other methods' errors in the energies were 9% in rev-vdW-DF2, 17% in RPBE-D3, 24% in HSE06-D3 and 19% in ωB97M-V. None of those adsorbates had Al or Cl, so this case counts as unchecked. In 76 adsorptions of molecules on silicon and, less often, its oxide and nitride, mostly weak ones, the mean differences from our values corrected to CCSD(T) were 8% (0.05 eV) for r²SCAN+rVV10, 10% for rev-vdW-DF2, 12% for ωB97M-V, 15% for RPBE-D3 and 17% for HSE06-D3. In 70 random cases, two searches that were at least as thorough as this one differed by over 0.05 eV in five (by up to 1.2 eV, or about 50%), and in a sixth only one of them found a minimum with the molecule whole. So a lower structure is missed in a few per cent or more. In 25 cases, 1.3 to 2 times the area moved the energy by 0.02 eV on average (1%), and 0.19 at most. In 27 cases on nine crystalline faces, a slab half as thick again moved it by 0.01 eV on average (1%) and 0.08 at most, but on rutile TiO₂(110) the thickness moved it by up to 0.3 eV (12%).", "notes": ["The energies count from a single molecule, but its vapour can be largely dimers or larger clusters, from which it would bind less strongly."], "doubts": ["Some of these results are doubtful; see the notes after them."], "adsorption_energy_eV": {"r²SCAN+rVV10": -3.1, "rev-vdW-DF2": -2.68, "RPBE-D3": -2.5, "HSE06-D3": -3.19, "ωB97M-V": -3.18}, "agreement": "The 5 functionals agree on the sign. They span 0.69 eV, or 22% of r²SCAN+rVV10's value.", "the_same_from_half_of_[AlMe2Cl]2_eV": {"r²SCAN+rVV10": -2.38, "rev-vdW-DF2": -2.04, "RPBE-D3": -1.92, "HSE06-D3": -2.49, "ωB97M-V": -2.5}, "product_from_another_start": {"about": "In r²SCAN+rVV10 this lay below the whole adsorbate only on the first mesh. The barrier to this wasn't calculated and may be high, and other products may lie lower.", "mesh": "This state may have a partly filled band, so it and the clean slab also had single points with a Γ-centred 3×3 mesh. Those raise its energy in r²SCAN+rVV10 by 0.88 eV (23% of the first value), and give the values here. A rise from filling a band belongs to this coverage, and would be smaller for a more dilute adsorbate.", "binding": "It is split into CH3AlCl (bonded to the surface's O) and CH3 (bonded to the surface's O). Within the adsorbate 1 Al–C bond opened. Within the slab 1 In–O bond opened.", "energy_from_the_same_zero_eV": {"r²SCAN+rVV10": -2.93, "rev-vdW-DF2": -3.11, "RPBE-D3": -2.69, "HSE06-D3": null, "ωB97M-V": null}, "why_null": {"HSE06-D3": "It was run only on the first mesh, which is too coarse for this state.", "ωB97M-V": "This state may have a partly filled band, which a hybrid with full exchange at long range doesn't suit."}, "the_same_on_the_first_mesh_which_is_too_coarse_eV": {"r²SCAN+rVV10": -3.8, "rev-vdW-DF2": -4.0, "RPBE-D3": -3.56, "HSE06-D3": -3.76, "ωB97M-V": null}}, "log10_of_the_desorption_rate_per_s": {"about": "Only an estimate, which takes the binding energy for the barrier. Its prefactor of 1e16 per second is assumed, and could be off by two or three powers of ten. Each 0.1 eV of error in the energy is about another, and r²SCAN+rVV10 mostly binds too strongly, so the true rate is probably higher, and may lie outside the range. A reaction may come first.", "150 °C": {"r²SCAN+rVV10": -21, "range_over_the_functionals": [-22, -14]}, "300 °C": {"r²SCAN+rVV10": -11, "range_over_the_functionals": [-12, -6]}}, "in_r²SCAN+rVV10": {"geometry": {"about": "A bond here is a distance within 0.4 Å of the sum of two covalent radii, or 0.3 Å with H.", "binding": "Its Al is bonded to 1 O of the surface; its Cl is bonded to 1 In of the surface.", "bonds_to_the_surface": {"adsorbate Al (which had bonds to 2 C and 1 Cl) to surface O (which had bonds to 3 In)": {"ang": [1.8], "bond_index_ICOBI": [0.57]}, "adsorbate Cl (which had bonds to 1 Al) to surface In (which had bonds to 5 O)": {"ang": [2.7], "bond_index_ICOBI": [0.33]}}, "height_of_its_lowest_Cl_over_the_outermost_O_ang": 1.05, "its_most_changed_bonds_free_and_adsorbed_ang": {"Al–Cl": [[2.112, 2.444]], "Al–C": [[1.937, 1.949], [1.937, 1.948]]}, "angles_free_and_adsorbed_deg": {"at its bonded Al": [[116.4, 116.5, 127.1], [102.4, 105.3, 126.3]]}, "largest_move_in_the_slab_but_for_H_ang": {"In": 0.12}, "shortest_distance_to_its_periodic_images_ang": 9.73}, "parts_of_the_energy_eV": {"straining_the_slab": 0.44, "straining_the_adsorbate": 1.07, "joining_the_two_in_those_shapes": -4.61}, "rVV10's_term_within_the_whole_eV": -0.39, "bader_charges_e": {"net_on_the_adsorbate's_atoms": 0.1, "at_its_closest_bonds_before_and_after": {"adsorbate Al (which had bonds to 2 C and 1 Cl)": [2.36, 2.42], "surface O (which had bonds to 3 In)": [-1.24, -1.47], "adsorbate Cl (which had bonds to 1 Al)": [-0.85, -0.78], "surface In (which had bonds to 5 O)": [1.89, 1.93]}}, "dipole_of_the_free_adsorbate_debye": 2.09, "shift_of_the_vacuum_level_on_adsorption_eV": 0.24, "other_relaxed_structures_on_the_first_mesh": [{"binding": "Its Al is bonded to 1 O of the surface; 1 of its C is bonded to 1 In of the surface.", "closest_bonds": ["adsorbate Al (which had bonds to 2 C and 1 Cl) to surface O (which had bonds to 3 In), 1.79 Å", "adsorbate C (which had bonds to 1 Al and 3 H) to surface In (which had bonds to 5 O), 2.49 Å"], "energy_from_the_same_zero_eV": -2.51}], "structure": {"about": "In Å, from the slab's nearest atom, with z along the outward normal.", "cell_ang": [[14.324, 0.0, 0.0], [-7.162, 12.405, 0.0], [0.0, 0.0, 29.0]], "adsorbate": ["Al 0.40 -0.42 1.70", "C 1.79 0.71 2.47", "H 1.41 1.71 2.70", "H 2.65 0.84 1.80", "H 2.17 0.29 3.41", "C -1.16 -1.12 2.63", "H -1.89 -0.33 2.83", "H -0.90 -1.57 3.59", "H -1.68 -1.88 2.04", "Cl 1.55 -2.46 0.99"], "nearest_atoms_of_the_slab": ["O 0.00 0.00 0.00", "O 3.54 0.20 -0.62", "In -0.21 -2.02 -1.02", "O -1.96 -3.12 -0.46", "O 1.93 2.84 -0.48", "In 3.60 -1.76 -1.35", "O 1.54 -1.25 -1.97", "In 1.64 0.87 -1.27", "O -3.48 0.05 -0.10", "O 0.30 -3.96 -1.76", "O 3.52 -3.84 -1.52", "In 1.83 -5.33 -1.19", "In -1.76 1.01 -0.93", "In -3.52 -1.82 -1.17"]}}, "orbital_levels_from_the_vacuum_eV": {"about": "A thin slab's edges differ from a thick crystal's, and may be those of either face. An empty level within 1.2 eV of the vacuum is left out.", "r²SCAN+rVV10": {"clean_slab_over_the_whole_zone": {"highest_filled": -6.5, "lowest_empty": -5.09}, "free_adsorbate": {"highest_filled": -6.88}, "with_the_adsorbate_on_the_mesh": {"highest_filled": -6.31, "lowest_empty": -5.3, "shares_of_those_on_the_adsorbate": [0.94, 0.01]}}, "HSE06": {"clean_slab_over_the_whole_zone": {"highest_filled": -7.18, "lowest_empty": -4.79}, "free_adsorbate": {"highest_filled": -7.51}, "with_the_adsorbate_on_the_mesh": {"highest_filled": -6.88, "lowest_empty": -5.03, "shares_of_those_on_the_adsorbate": [0.94, 0.01]}}}, "notes_on_the_results": {"doubts": ["In the product from another start the highest filled level lies on the slab, and in HSE06 is 1.9 eV above that of the clean one, when both are counted from the vacuum on the slab's far side. That is close to the clean one's gap on the relaxations' mesh (2.4 eV), given that a transfer of charge also shifts the bands. So electrons have probably gone into the slab's conduction band. That energy may then depend more than usual on the coverage and the functional, and a self-trapped state, which could be lower, wasn't searched for."]}, "runs_below": "They are those on the slab with its adsorbate, and any that ran out of memory. The references' had like inputs, and are left out with their warnings. The first steps were stopped after six on purpose, which the DFT code can call a failure.", "run_times": ["relaxations with a learned potential, and not DFT (130 atoms): 46 s on one shared H100.", "search for poses with the learned potential PET-MAD-S 1.6.0 and D3 (130 atoms): 1,851 s on 16 vCPUs (AMD EPYC).", "r²SCAN+rVV10 first steps from several poses in the DFT code, 4 runs (130 atoms): 276 to 790 s each on 8 vCPUs (AMD EPYC).", "r²SCAN+rVV10 relaxation, 5 runs (130 atoms): 58 to 345 s each on 8 vCPUs (AMD EPYC, Intel Xeon).", "r²SCAN+rVV10 single point, 5 runs (130 atoms): 127 to 256 s each on 16 vCPUs (AMD EPYC, Intel Xeon).", "rev-vdW-DF2 and RPBE single points, 2 runs (130 atoms): 82 to 104 s each on 8 vCPUs (AMD EPYC).", "HSE06 single point, 2 runs (130 atoms): 17 to 20 s each on one H200.", "ωB97M-V single point, 2 runs (130 atoms): 26 to 39 s each on one H200.", "run in the DFT code that needed more memory: 62 s on 8 vCPUs (AMD EPYC).", "rev-vdW-DF2 single point (130 atoms): 109 s on 16 vCPUs (AMD EPYC).", "RPBE single point (130 atoms): 140 s on 16 vCPUs (Intel Xeon)."]}